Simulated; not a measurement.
{"formula": "Sc2Ni3PtSi4", "space_group": "P-4m2", "property": "magnetic moments under pressure", "method": {"name": "r²SCAN, from cells of slightly less and more volume with the shape and atoms relaxed, at 0 K", "program": "dft", "known_error": "In our tests of r²SCAN on three strongly magnetic metals, the net moment's fall with pressure was within 12% of the measured one in two of them, but three times too small in YFe₂, and in 29 crystals whose d ln m/d ln V was 1 or more, another meta-GGA found no magnetic order in half, and typically differed by a factor of two in the rest."}, "notes": ["The values leave out spin–orbit coupling.", "The remaining notes are on the crystal's structure and ground state.", "r²SCAN can give a metal moments that are too large, or that the real one lacks, and can choose the wrong order."], "caution": "The crystal's structure or ground state is in some doubt; see the notes after the results.", "structure": {"cell": {"a": 3.836, "c": 9.631}, "sites": [["Sc", "2g", 0, 0.5, 0.2601], ["Ni", "1a", 0, 0, 0], ["Ni", "2g", 0, 0.5, 0.6254], ["Pt", "1b", 0.5, 0.5, 0], ["Si", "1c", 0.5, 0.5, 0.5], ["Si", "1d", 0, 0, 0.5], ["Si", "2g", 0, 0.5, 0.8534]], "relaxed_in": "r²SCAN", "starting_structure": "a calculated one from the Alexandria database"}, "values": {"log_moment_slope_with_log_volume": 2.27, "hydrostatic_bulk_modulus_GPa": 165}, "ground_state": {"method": "r²SCAN", "program": "dft", "energy_above_hull_meV_per_atom": 5, "magnetic_order": "antiferromagnetic", "kind_of_order_is_decided_in_this_method": false}, "notes_on_the_results": {"notes": ["With 2% less and more volume (steps of 0.02 in ln V), and the shape and atoms relaxed, in the same magnetic order, the pressure changes by +3.44 and −3.14 GPa, which is a bulk modulus of 165 GPa. Each 1% of volume changes a by 0.38% and c by 0.24%.", "The integral of the spin density's size, which is 0.06 μB per atom, changes by −4.66% when squeezed and by +4.41% when stretched, so d ln m/d ln V is 2.27.", "The remaining notes are on the crystal's structure and ground state.", "The magnetic order is undecided, since the lowest states are too close to rank with confidence."]}, "run_times": {"this_property": ["r²SCAN relaxation in a fixed cell, 7 runs (20 atoms, 392 k-points, spin-polarised): from 48 s (2 steps) to 84 s (4 steps) on 16 vCPUs (AMD EPYC), summing to 7.6 min."]}}